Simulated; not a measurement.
{"formula": "Y2Pt4GaSn3", "space_group": "P-4m2", "property": "optical response and colour of a metal", "method": {"name": "r²SCAN", "program": "dft", "known_error": "In our tests on 21 metals, its reflectance near 633 nm missed the measured one by 4 percentage points in the median, but by 19 to 28 in copper, TiN and AuAl₂, and in an earlier test by 38 in VN."}, "notes": ["The spectrum is that of independent particles, without local fields or spin–orbit coupling. The free electrons' damping isn't calculated, but taken as 0.1 eV. The transitions between bands are smeared by 0.1 eV, and their lifetimes, which would smooth peaks and dips, are left out.", "A reflectance is a flat surface's at normal incidence, and the colour is that of its mirror reflection in daylight. They and ε are means over polarisations. The film is free-standing and has that mean ε, and the sunlight is AM1.5G. The sphere is far smaller than the wavelength, and a value for a range is a mean over photon energy. The dip is the lowest clear local minimum from 390 to 750 nm, and its place is only rough.", "The lowest plasmon is taken as the first energy at which ε₁ rises through zero with an ε₂ under 2, or under 5 if that zero is sharp. The strongest peak of energy loss can lie far higher. Over 8 eV ε₁ often grazes zero, so the plasmon can be many eV wide, and another zero could have counted. Its energy hasn't been tested against measurement."], "values": {"unscreened_plasma_energy_of_free_electrons_eV": 4.72, "least_unscreened_plasma_energy_over_polarisations_eV": 3.51, "polarisation_of_plasmon_and_onset": "across c", "lowest_plasmon_eV": 14.17, "interband_onset_eV": null, "reflectance_percent": {"450 nm": 39, "550 nm": 42, "633 nm": 48, "650 nm": 50}, "permittivity_at_633_nm": {"ε1": -2.0, "ε2": 9.9}, "dip_in_reflectance": {"wavelength_nm": 440, "reflectance_percent": 39}, "interband_ε2": {"0.5 eV": 61, "0.75 eV": 36, "1 eV": 27, "1.25 eV": 21, "1.5 eV": 15, "2 eV": 9.6, "3 eV": 10, "5 eV": 7.0}, "plasmonic_quality_−ε1/ε2_at_633_nm": 0.2, "colour_CIELAB": {"L*": 72, "a*": 1, "b*": 5, "C*": 5}, "sunlight_absorbed_by_an_opaque_piece_percent": 42, "daylight_through_a_10_nm_film_percent": 38, "width_of_hyperbolic_range_eV": 0.0, "absorption_of_a_small_sphere_in_water_um2_per_um3": {"400 to 700 nm": 21, "700 to 1350 nm": 7.3}, "mean_interband_ε2_from_800_to_2500_nm": 29}, "structure": {"cell": {"a": 4.392, "c": 10.838}, "sites": [["Y", "2g", 0, 0.5, 0.254], ["Pt", "1a", 0, 0, 0], ["Pt", "1b", 0.5, 0.5, 0], ["Pt", "2g", 0, 0.5, 0.6289], ["Ga", "1c", 0.5, 0.5, 0.5], ["Sn", "1d", 0, 0, 0.5], ["Sn", "2g", 0, 0.5, 0.8648]], "relaxed_in": "r²SCAN", "starting_structure": "a guess, made by putting other elements into a known structure and scaling its cell"}, "ground_state": {"method": "r²SCAN", "program": "dft", "energy_above_hull_meV_per_atom": 109, "magnetic_order": "none"}, "notes_on_the_results": {"notes": ["The free electrons' plasma energy is 4.72 eV (5.2 across c and 3.5 along c). The plasmon is given for light polarised across c, where the crystal conducts best. That polarisation's ε₁ first rises through zero at 1.93 eV, but with an ε₂ of 10 that is too damped to count as a plasmon. The lowest zero that is sharp, or has little loss, is the plasmon at 14.17 eV.", "Up to 8 eV, the mean ε₂ of the transitions between bands has a local peak of 13 at 2.4 eV. For light polarised across c, the ε₂ of the transitions between bands is already over 1 at 0.3 eV, the lowest energy that is looked at, so no onset is given. A clear window, in which it stays under 1 just above the plasmon, is looked for only where the plasmon lies under 5 eV.", "At 633 nm, by axis, ε is 0.61 + 10i across c and −7.1 + 9.1i along c. Depending on the polarisation, it reflects 42% across c and 62% along c, a contrast of 20 points.", "The absorption of a small sphere of it in water has no strong, clear peak between 0.5 and 5 eV, but rises to 63 μm² per μm³ by 5 eV. The sphere's plasmon needs ε₁ near −3.5 and a small ε₂.", "From 4.68 eV to 5.77 eV, ε₁ is negative for one polarisation and positive for another, and that is the widest of several such stretches. But to count as hyperbolic it has to be larger in size than ε₂ in both, and no such range is 0.05 eV wide. Within that stretch it comes nearest at 5.48 eV, where ε is 0.64 + 6.8i across c and −1.3 + 5.7i along c."]}, "run_times": {"this_property": ["r²SCAN single point with independent-particle optics (10 atoms, 294 k-points, 147-point k-mesh for the optics, 168 bands, k·p interpolation between the k-points): 2.2 min on 4 vCPUs (AMD EPYC)."]}}